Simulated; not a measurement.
{"formula": "NiFeO3", "space_group": "R3", "property": "band gap and magnetic moments under pressure", "method": {"name": "r²SCAN+U (U = 2.4 eV on Ni and 2.5 eV on Fe), from cells of slightly less and more volume with the shape and atoms relaxed, at 0 K", "program": "dft", "known_error": "In our tests of r²SCAN on nine mostly stiff crystals without moments, the gap's dE/d ln V was on average 1.0 eV from the measured one and its dE/dP 7 meV per GPa, though a soft crystal's error per GPa can be many times that, and those tests say nothing of a magnet's slopes."}, "notes": ["The remaining notes are on the crystal's structure and ground state.", "In our tests on oxides, the gap in r²SCAN with a U missed measured ones by 0.5 eV on average, and was about as often too wide as too narrow.", "r²SCAN+U can choose the wrong magnetic order, or give one to a crystal that really has none."], "caution": "The crystal's structure or ground state is in some doubt; see the notes after the results.", "structure": {"cell": {"a": 4.979, "c": 13.539}, "sites": [["Ni", "3a", 0, 0, 0], ["Ni", "3a", 0, 0, 0.2924], ["Fe", "3a", 0, 0, 0.5001], ["Fe", "3a", 0, 0, 0.7983], ["O", "9b", -0.002, 0.7036, 0.893], ["O", "9b", 0.0065, 0.367, 0.0662]], "relaxed_in": "r²SCAN+U (U = 2.4 eV on Ni and 2.5 eV on Fe)", "starting_structure": "a calculated one from the Materials Project"}, "values": {"gap_slope_with_pressure_meV_per_GPa": 14.8, "gap_slope_with_log_volume_eV": -2.77, "least_direct_gap_slope_with_log_volume_eV": -2.83, "log_moment_slope_with_log_volume": 0.48, "hydrostatic_bulk_modulus_GPa": 187}, "ground_state": {"method": "r²SCAN+U", "program": "dft", "energy_above_hull_meV_per_atom": 93, "band_gap_eV": 0.61, "magnetic_order": "ferrimagnetic", "kind_of_order_is_decided_in_this_method": false}, "notes_on_the_results": {"notes": ["With 2% less and more volume (steps of 0.02 in ln V), and the shape and atoms relaxed, in the same magnetic order, the pressure changes by +3.90 and −3.57 GPa, which is a bulk modulus of 187 GPa. Each 1% of volume changes a by 0.28% and c by 0.43%.", "The r²SCAN+U gap changes by +59 meV when squeezed and by −52 meV when stretched, so dE/d ln V is −2.77 eV and dE/dP is 14.8 meV per GPa.", "The least direct gap changes by +60 meV when squeezed and by −54 meV when stretched, so its dE/d ln V is −2.83 eV and its dE/dP is 15.2 meV per GPa.", "The integral of the spin density's size, which is 1.16 μB per atom, changes by −0.98% when squeezed and by +0.93% when stretched, so d ln m/d ln V is 0.48. The net moment doesn't change.", "The remaining notes are on the crystal's structure and ground state.", "The magnetic order is undecided, since the runs disagree on how the lowest states rank."]}, "run_times": {"this_property": ["r²SCAN+U relaxation in a fixed cell, 5 runs (10 atoms, 432 k-points, spin-polarised): from 13 s (1 step) to 31 s (6 steps) on 16 vCPUs (AMD EPYC), summing to 1.7 min.", "r²SCAN+U single point with band energies, 3 runs (10 atoms, 432 k-points, spin-polarised): from 11 s to 14 s (both of those: bands at 46 k-points) on 16 vCPUs (AMD EPYC), summing to 36 s.", "Together these used 37 vCPU-minutes."]}}